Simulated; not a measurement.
{"formula": "Na5TlF6", "space_group": "C2/m", "property": "relaxed structure and formation energy", "method": {"name": "r²SCAN", "program": "our DFT code", "known_error": "On oxides and halides in our tests, it missed measured formation enthalpies by 0.07 eV per atom and volumes by 1% on average. Its competing phases and elements may have used any of our builds. Put on one zero, their energies agreed within 0.13 meV per atom in nine of ten, but about one magnetic run in fifty ended in another state."}, "notes": ["A learned potential took the relaxation's first steps, and DFT finished it. No distortion of lower symmetry was looked for, except any that an order of spins or orbitals brings, so the crystal may be unstable against one.", "The values with spin–orbit coupling rest on a further run, with no atom moved. All the others leave it out. In our tests on six compounds, our DFT code and VASP differed by 0.01 eV per atom on average in the coupling's effect on the formation energy.", "The hull is built from a list of measured and predicted phases of these elements, in the same method. Most of those were relaxed by a learned potential and then loosely by DFT, which in a few left the potential's cell as it was.", "Without spin–orbit coupling, which lowers free atoms of Tl, Pb, Bi and Po, the cohesive energy is too high.", "A label such as Na1 counts that element's sites, in the structure's order.", "The formation energy is relative to bcc Na, hcp Tl and F₂ molecules.", "Our list of phases has no other structure of this formula, so none was compared.", "Without spin–orbit coupling, the gap in r²SCAN of a halide of Tl or Pb is typically about 10% too narrow.", "With spin–orbit coupling a gap in r²SCAN is usually too narrow, so it needn't be nearer the real one than the gap without."], "values": {"formation_energy_eV_per_atom": -2.71, "energy_above_hull_meV_per_atom": 63, "cohesive_energy_eV_per_atom": 3.77, "band_gap_eV": 4.69, "gap_is_direct": false, "least_direct_gap_eV": 4.82, "density_g_per_cm3": 4.31, "volume_Å3_per_atom": 13.9, "magnetic_order": "none", "formation_energy_with_spin_orbit_eV_per_atom": -2.696, "band_gap_with_spin_orbit_eV": 4.47, "least_direct_gap_with_spin_orbit_eV": 4.6, "dimensions_of_bonding": 3, "is_polar": false, "nearest_neighbours_Å": {"Na–F": 2.2, "Tl–F": 2.6}, "neighbours": {"Na1": "6 F (2 at 2.20 and 4 at 2.45 Å) [NaF₆ octahedron, uneven bonds, angles 80 to 100°]", "Na2": "6 F (2 at 2.21, 2 at 2.39 and 2 at 2.49 Å) [NaF₆ octahedron, uneven bonds, angles 86 to 101°]", "Na3": "6 F (4 at 2.36 and 2 at 2.43 Å) [NaF₆ octahedron, angles 85 to 100°]", "Tl": "6 F (4 at 2.60 and 2 at 2.63 Å) [TlF₆ octahedron]", "F1": "5 Na (1 at 2.20, 2 at 2.39 and 2 at 2.43 Å) and 1 Tl at 2.63 Å", "F2": "5 Na at 2.21 to 2.49 Å and 1 Tl at 2.60 Å"}, "shortest_distances_of_other_pairs_Å": {"Na–Na": 3.36, "Na–Tl": 3.38}, "lowest_mixture_of_other_formulas": [{"formula": "NaF", "space_group": "Fm-3m", "share_of_atoms": 0.833, "formation_energy_eV_per_atom": -2.951, "structure_is_from": "the Materials Project"}, {"formula": "TlF", "space_group": "Pbcm", "share_of_atoms": 0.167, "formation_energy_eV_per_atom": -1.882, "structure_is_from": "the Materials Project"}], "energy_above_that_mixture_meV_per_atom": 63}, "structure": {"cell": {"a": 5.917, "b": 10.205, "c": 5.879, "beta": 109.97}, "sites": [["Na", "2a", 0, 0, 0], ["Na", "4g", 0, 0.3355, 0], ["Na", "4h", 0, 0.1678, 0.5], ["Tl", "2d", 0, 0.5, 0.5], ["F", "4i", 0.2292, 0, 0.7746], ["F", "8j", 0.2265, 0.1836, 0.2403]], "relaxed_in": "r²SCAN", "before_relaxation": {"source": "a calculated one from the Alexandria database", "space_group": "C2/m", "cell": {"a": 6.023, "b": 10.404, "c": 5.995, "beta": 109.84}, "sites": [["Na", "2a", 0, 0, 0], ["Na", "4g", 0, 0.3342, 0], ["Na", "4h", 0, 0.1678, 0.5], ["Tl", "2d", 0, 0.5, 0.5], ["F", "4i", 0.2307, 0, 0.7741], ["F", "8j", 0.2282, 0.1826, 0.2413]]}}, "notes_on_the_results": {"notes": ["Through their 6 F, Na1 and Na2 each share edges with 10 Na and 2 Tl, and corners with 4 Na (Na–F–Na 170°) and 2 Tl. Through its 6 F, Na3 shares edges with 9 Na and 3 Tl, and corners with 6 Na (Na–F–Na 170°). Through its 6 F, Tl shares edges with 12 Na, and corners with 6 Na.", "The relaxed crystal is itself among the listed phases, one from Alexandria.", "No moments survive from a start with parallel spins.", "The band gap is indirect, from the zone-boundary point k = (0, 1, 0.5) to the zone-boundary point k = (0, 0, 0.5). The least direct gap lies at the zone-boundary point k = (0, 0, 0.5). Here k is in the reciprocal axes of the conventional cell."]}, "run_times": {"relaxation_and_ground_state": ["The learned potential PET-MAD, first guess at the structure, which DFT may not use (12 atoms): 14 s on 4 vCPUs (AMD EPYC).", "Our DFT code, r²SCAN single point, 3 runs (12 atoms): from 10 s (36 k-points) to 21 s (294 k-points) on 4 vCPUs (Intel Xeon), summing to 48 s.", "Our DFT code, r²SCAN relaxation (12 atoms, 4×4×4 k-mesh, 4 steps): 10 s on 4 vCPUs (Intel Xeon).", "Our DFT code, r²SCAN single point with band energies, 2 runs (12 atoms, 4×4×4 k-mesh): 11 s (bands at 10 k-points) and 28 s (bands at 95 k-points) on 4 vCPUs (Intel Xeon).", "Our DFT code, r²SCAN+SOC single point with band energies, 2 runs (12 atoms, 36 k-points): 10 s (bands at 12 k-points) and 12 s (with a search for the band edges over many further k-points) on 16 vCPUs (Intel Xeon).", "Together these used 13 vCPU-minutes."]}}